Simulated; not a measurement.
{"formula": "K4P2O7", "space_group": "P6_3/mmc", "property": "large polarons", "method": {"name": "r²SCAN, by Fröhlich's model and Feynman's solution of it, from the band masses, the Born charges and the vibrations at Γ", "program": "dft", "known_error": "In our tests on six simple semiconductors and halides, the electrons' coupling lay within 20% of the value that follows from measurements in five (listed by Devreese, arXiv:cond-mat/0004497) and was half of it in CuCl (whose measured phonon we took from memory), and holes, edges of d or f bands and compounds of Pb, Bi or Po weren't tested."}, "notes": ["The remaining notes are on the crystal's structure and ground state.", "A real form can lie above another if it is made at high pressure or temperature. DFT can also misrank two forms, as r²SCAN puts rutile above anatase, and hcp Co above bcc.", "The gap in r²SCAN is typically 20 to 30% too narrow, by our tests."], "caution": "The crystal's structure or ground state is in some doubt; see the notes after the results.", "values": {"electron_frohlich_coupling": null, "electron_polaron_binding_meV": null, "electron_polaron_mass_m_e": null, "hole_frohlich_coupling": null, "hole_polaron_binding_meV": null, "hole_polaron_mass_m_e": null, "mean_longitudinal_polar_phonon_meV": null}, "structure": {"cell": {"a": 5.917, "c": 14.882}, "sites": [["K", "2a", 0, 0, 0], ["K", "2b", 0, 0, 0.25], ["K", "4f", "1/3", "2/3", 0.5794], ["P", "4f", "1/3", "2/3", 0.1421], ["O", "2c", "1/3", "2/3", 0.25], ["O", "12k", 0.1909, 0.3818, 0.1136]], "relaxed_in": "r²SCAN", "starting_structure": "a measured one from the Crystallography Open Database"}, "ground_state": {"method": "r²SCAN", "program": "dft", "energy_above_hull_meV_per_atom": 23, "magnetic_order": "none"}, "notes_on_the_results": {"notes": ["A vibration at Γ is imaginary, at 131i cm⁻¹, so the crystal would distort. That vibration's kinetic energy is 94% O. The model can't be solved with that vibration. ε∞, which doesn't depend on the vibrations, is 2.21.", "The remaining notes are on the crystal's structure and ground state.", "The crystal lies 23 meV per atom above another structure of this formula, one built by analogy with a form of K₃LiP₂O₇, in space group C2."]}, "run_times": {"this_property": ["r²SCAN DFPT Γ-point phonons, permittivity and Born charges with their ground state (26 atoms, 32 k-points, further k-points of its own for the field's response): 54 s on 16 vCPUs (AMD EPYC).", "r²SCAN single point with band energies (26 atoms, 32 k-points, bands at 42 k-points): 12 s on 16 vCPUs (AMD EPYC).", "Together these used 18 vCPU-minutes."]}}